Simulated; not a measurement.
{"formula": "Na6Pb3P4S16", "space_group": "R3m", "property": "Raman spectrum", "method": {"name": "harmonic modes at Γ, from force constants, Born charges and Raman tensors by perturbation theory in r²SCAN, with Placzek's formula for a powder's areas at 532 nm and 300 K, off resonance", "program": "The DFT code, with our own scripts for the modes, their symmetries and their areas", "known_error": "In our tests on 40 insulators, half of 110 measured Raman lines were met within 1.4%, and nine in ten within 7%; the line of largest area was the one that is measured strongest in 8 of 10 crystals (whose spectra we took from memory), and no efficiency was set against a measured one."}, "notes": ["Strongest means of largest area. Widths aren't calculated, and a narrow line may stand taller.", "Only a few kinds of bond are examined in naming a mode's motion, so it may also stretch others.", "The vibrations are calculated without spin–orbit coupling, which can shift them with such heavy atoms.", "Stability away from Γ wasn't calculated.", "The remaining notes are on the crystal's structure and ground state.", "The gap in r²SCAN is typically 20 to 30% too narrow, by our tests.", "With spin–orbit coupling a gap in r²SCAN is usually too narrow, so it needn't be nearer the real one than the gap without."], "caution": "Some of these results are doubtful; see the notes after them.", "values": {"lines_allowed_by_symmetry": 45, "strongest_line_cm-1": 104, "strongest_line_percent_of_area": 15, "strongest_line_efficiency_1e-9_per_cm_per_sr": 810, "total_efficiency_1e-9_per_cm_per_sr": 5400, "lines": [{"frequency_cm-1": 44, "symmetry": "E", "area_percent_of_strongest": null, "kinetic_energy_and_motion": "Pb 71%, S 17%"}, {"frequency_cm-1": 48, "symmetry": "E", "area_percent_of_strongest": null, "kinetic_energy_and_motion": "Pb 79%"}, {"frequency_cm-1": 50, "symmetry": "E", "area_percent_of_strongest": 41, "kinetic_energy_and_motion": "Na 41%, Pb 30%, S 23%"}, {"frequency_cm-1": 57, "symmetry": "A1", "area_percent_of_strongest": 3, "kinetic_energy_and_motion": "Pb 56%, S 31%"}, {"frequency_cm-1": 67, "symmetry": "A1", "area_percent_of_strongest": 28, "kinetic_energy_and_motion": "S 39%, Pb 36%"}, {"frequency_cm-1": 69, "symmetry": "E", "area_percent_of_strongest": 22, "kinetic_energy_and_motion": "S 40%, Na 38%"}, {"frequency_cm-1": 69, "symmetry": "E", "area_percent_of_strongest": 16, "kinetic_energy_and_motion": "S 46%, Na 37%"}, {"frequency_cm-1": 88, "symmetry": "A1", "area_percent_of_strongest": 11, "kinetic_energy_and_motion": "S 55%, Na 41%"}, {"frequency_cm-1": 89, "symmetry": "E", "area_percent_of_strongest": 10, "kinetic_energy_and_motion": "S 73%, Na 19%"}, {"frequency_cm-1": 95, "symmetry": "E", "area_percent_of_strongest": 11, "kinetic_energy_and_motion": "Na 58%, S 37%"}, {"frequency_cm-1": 104, "symmetry": "E", "area_percent_of_strongest": 36, "kinetic_energy_and_motion": "S 45%, Pb 30%, Na 18%"}, {"frequency_cm-1": 104, "symmetry": "A1", "area_percent_of_strongest": 100, "kinetic_energy_and_motion": "S 55%, Pb 21%, P 15%; shifts PS₄ groups"}, {"frequency_cm-1": 109, "symmetry": "A1", "area_percent_of_strongest": 61, "kinetic_energy_and_motion": "S 55%, Pb 22%"}, {"frequency_cm-1": 116, "symmetry": "E", "area_percent_of_strongest": 14, "kinetic_energy_and_motion": "S 64%, Na 21%; shifts PS₄ groups"}, {"frequency_cm-1": 124, "symmetry": "A1", "area_percent_of_strongest": 6, "kinetic_energy_and_motion": "Na 60%, S 34%"}, {"frequency_cm-1": 127, "symmetry": "E", "area_percent_of_strongest": 3, "kinetic_energy_and_motion": "Na 71%, S 27%"}, {"frequency_cm-1": 131, "symmetry": "A1", "area_percent_of_strongest": 3, "kinetic_energy_and_motion": "Na 76%"}, {"frequency_cm-1": 139, "symmetry": "E", "area_percent_of_strongest": 11, "kinetic_energy_and_motion": "S 47%, Na 44%"}, {"frequency_cm-1": 139, "symmetry": "E", "area_percent_of_strongest": 1, "kinetic_energy_and_motion": "Na 49%, S 42%"}, {"frequency_cm-1": 160, "symmetry": "E", "area_percent_of_strongest": 1, "kinetic_energy_and_motion": "S 88%; turns PS₄ groups"}, {"frequency_cm-1": 166, "symmetry": "E", "area_percent_of_strongest": 6, "kinetic_energy_and_motion": "S 91%; turns PS₄ groups"}, {"frequency_cm-1": 177, "symmetry": "E", "area_percent_of_strongest": 7, "kinetic_energy_and_motion": "Na 64%, S 33%"}, {"frequency_cm-1": 181, "symmetry": "E", "area_percent_of_strongest": 3, "kinetic_energy_and_motion": "Na 75%, S 21%"}, {"frequency_cm-1": 190, "symmetry": "A1", "area_percent_of_strongest": 3, "kinetic_energy_and_motion": "Na 67%, S 25%"}, {"frequency_cm-1": 209, "symmetry": "E", "area_percent_of_strongest": 7, "kinetic_energy_and_motion": "S 93%; bends PS₄ groups"}, {"frequency_cm-1": 211, "symmetry": "A1", "area_percent_of_strongest": 17, "kinetic_energy_and_motion": "S 95%; bends PS₄ groups"}, {"frequency_cm-1": 224, "symmetry": "E", "area_percent_of_strongest": 3, "kinetic_energy_and_motion": "S 92%; bends PS₄ groups"}, {"frequency_cm-1": 231, "symmetry": "E", "area_percent_of_strongest": 4, "kinetic_energy_and_motion": "S 83%, Na 16%; bends PS₄ groups"}, {"frequency_cm-1": 270, "symmetry": "E", "area_percent_of_strongest": 8, "kinetic_energy_and_motion": "S 87%; bends PS₄ groups"}, {"frequency_cm-1": 272, "symmetry": "E", "area_percent_of_strongest": 11, "kinetic_energy_and_motion": "S 87%; bends PS₄ groups"}, {"frequency_cm-1": 276, "symmetry": "A1", "area_percent_of_strongest": 24, "kinetic_energy_and_motion": "S 89%; bends PS₄ groups"}, {"frequency_cm-1": 277, "symmetry": "E", "area_percent_of_strongest": 23, "kinetic_energy_and_motion": "S 90%; bends PS₄ groups"}, {"frequency_cm-1": 281, "symmetry": "A1", "area_percent_of_strongest": 10, "kinetic_energy_and_motion": "S 83%; bends PS₄ groups"}, {"frequency_cm-1": 284, "symmetry": "A1", "area_percent_of_strongest": 7, "kinetic_energy_and_motion": "S 84%; bends PS₄ groups"}, {"frequency_cm-1": 287, "symmetry": "E", "area_percent_of_strongest": 8, "kinetic_energy_and_motion": "S 84%; bends PS₄ groups"}, {"frequency_cm-1": 407, "symmetry": "A1", "area_percent_of_strongest": 26, "kinetic_energy_and_motion": "S 100%; stretches P–S symmetrically"}, {"frequency_cm-1": 411, "symmetry": "E", "area_percent_of_strongest": 2, "kinetic_energy_and_motion": "S 100%; stretches P–S symmetrically"}, {"frequency_cm-1": 412, "symmetry": "A1", "area_percent_of_strongest": 88, "kinetic_energy_and_motion": "S 100%; stretches P–S symmetrically"}, {"frequency_cm-1": 522, "symmetry": "E", "area_percent_of_strongest": 3, "kinetic_energy_and_motion": "P 64%, S 36%; stretches P–S antisymmetrically"}, {"frequency_cm-1": 524, "symmetry": "E", "area_percent_of_strongest": 4, "kinetic_energy_and_motion": "P 62%, S 37%; stretches P–S antisymmetrically"}, {"frequency_cm-1": 528, "symmetry": "A1", "area_percent_of_strongest": 4, "kinetic_energy_and_motion": "P 63%, S 37%; stretches P–S antisymmetrically"}, {"frequency_cm-1": 535, "symmetry": "A1", "area_percent_of_strongest": 6, "kinetic_energy_and_motion": "P 63%, S 36%; stretches P–S antisymmetrically"}, {"frequency_cm-1": 538, "symmetry": "E", "area_percent_of_strongest": 12, "kinetic_energy_and_motion": "P 64%, S 35%; stretches P–S antisymmetrically"}, {"frequency_cm-1": 551, "symmetry": "A1", "area_percent_of_strongest": 8, "kinetic_energy_and_motion": "P 64%, S 35%; stretches P–S antisymmetrically"}, {"frequency_cm-1": 558, "symmetry": "E", "area_percent_of_strongest": 4, "kinetic_energy_and_motion": "P 64%, S 36%; stretches P–S antisymmetrically"}], "optical_modes_by_where_symmetry_allows_them": {"Raman and infrared": "17A1 + 28E", "neither Raman nor infrared": "11A2"}, "mean_electronic_permittivity": 5.1}, "structure": {"cell": {"a": 19.495, "c": 6.202}, "sites": [["Na", "18c", 0.0207, 0.2365, 0], ["Pb", "9b", 0.2448, 0.7552, 0.1314], ["P", "3a", 0, 0, 0.7834], ["P", "9b", 0.1581, 0.8419, 0.4397], ["S", "3a", 0, 0, 0.4536], ["S", "9b", 0.0991, 0.9009, 0.3648], ["S", "9b", 0.169, 0.831, 0.7642], ["S", "9b", 0.2755, 0.7245, 0.5563], ["S", "18c", 0.0973, 0.3661, 0.3007]], "relaxed_in": "r²SCAN", "starting_structure": "a measured one from the Crystallography Open Database"}, "ground_state": {"method": "r²SCAN", "program": "dft", "energy_above_hull_meV_per_atom": 0, "magnetic_order": "none"}, "notes_on_the_results": {"notes": ["Its lines under 50 cm⁻¹ aren't counted among the strongest, in the shares or in the efficiencies. They lie close to the laser's own line, and their areas go nearly as the inverse square of an unsure frequency. As calculated, and in percent of the strongest line above 50 cm⁻¹, those areas are 10 at 44 and 43 at 48 cm⁻¹.", "The line at 412 cm⁻¹ is 88% as strong as the strongest, so a small error could make them change places.", "A spectrum might not resolve the strongest and the line at 103.7 cm⁻¹. As one line, they would have an efficiency of 1093 × 10⁻⁹ per cm and steradian, but only vibrations that symmetry makes equal count as one line here.", "In the vibration at 104 cm⁻¹, with the largest move of an atom taken as 0.1 Å, the first-order changes of length include −0.04 to +0.07 Å for Na–S (2.81 to 3.21 Å long, and changing most at 3.03) and −0.05 to +0.07 Å for Pb–S (2.83 to 3.24 Å long, and changing most at 2.83).", "For the three strongest lines above 50 cm⁻¹, the sites with at least 15% of the kinetic energy are: Pb (21%) and S2 (16%) in the A1 line at 104 cm⁻¹; S5 (51%), S3 (25%) and S2 (23%) in the A1 line at 412 cm⁻¹; Pb (22%) and S2 (18%) in the A1 line at 109 cm⁻¹. An element's sites are numbered in the structure's order.", "With a least direct gap of only 2.69 eV in r²SCAN, the Raman strengths are rough, and in our test a gap of 1.2 eV gave ZnO the wrong strongest line. They grow fast as a gap narrows, so any error in the gap shows in them, and a laser of 2.33 eV that is near the real gap, or above it, gives other strengths, by resonance.", "Polar modes are given at their transverse frequencies, with only the Raman area that is scattered within about 15 cm⁻¹ of those. Their longitudinal and oblique waves scatter at other frequencies, up to 568 cm⁻¹, and are left out of the lines, the total and the shares."]}, "run_times": {"this_property": ["r²SCAN DFPT Γ-point phonons, permittivity and Born charges with their ground state (29 atoms, 28 k-points, further k-points of its own for the field's response): 16 min on 4 vCPUs (Intel Xeon Platinum 8488C).", "r²SCAN DFPT Raman tensors and χ⁽²⁾ with their ground state (29 atoms, 16 k-points, 54-point k-mesh for the density and further k-points of its own for the field's response): 3.0 min on 16 vCPUs (AMD EPYC).", "Together these used 1.8 vCPU-hours."]}}